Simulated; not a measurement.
{"property": "capture of carriers at a defect's level", "host": "anatase TiO₂", "formula": "TiO2", "space_group": "I4_1/amd", "defect": "N on a site of O", "symbol": "N_O", "level": "(+2/+1)", "method": "Every value is calculated by DFT, and not measured, in our plane-wave PAW DFT code. Each is under its method's name: the screened hybrid HSE06; DD-r²SCAN, which is r²SCAN with a share of 1/ε∞ = 0.166 of unscreened exact exchange; the middle-range hybrid HISS; or plain r²SCAN, whose gap is too narrow. The cell has 162 sites, on r²SCAN's lattice, with one mean-value k-point and smooth cutoffs centred on 510 eV (HSE06 and HISS) and 540 eV (DD-r²SCAN and r²SCAN). Each charge's start came from a search of many sites, shapes and spins in r²SCAN and HSE06, on an earlier build. HSE06 relaxed those starts. To find two states that a downhill path joins, one charge's structure is then given the other charge and relaxed. Each method relaxed both states at those spins, and followed each along the line through the minima, with closed shells kept unpolarised. Lower electronic states were searched for at both minima's structures, and not at the other points. The points take a looser SCF tolerance than the default, which moved a test's energy by under 0.2 meV. Where the carrier leaves its orbital on the defect, the difference of the two curves is extended as a straight line. Levels have Kumagai and Oba's correction (Phys. Rev. B 89, 195205), and count from that method's own band edges. The ions beyond the cell are added, as a second vibration that a point charge displaces, to the relaxation energies, Huang–Rhys factors, light, barriers and cross-sections. Cross-sections follow Alkauskas, Yan and Van de Walle (Phys. Rev. B 90, 075202), on each method's anharmonic curves. All take HSE06's electron–phonon coupling with the bands within 26 meV of the edge, uncorrected for the cell's charge, and a point charge's Sommerfeld factor at HSE06's harmonic mean mass. That analysis is by our own code. There is no spin–orbit coupling, dispersion term, vibrational entropy or narrowing of the gap by vibrations.", "lab_check": {"result": "This kind missed most of the marks that were set before it was compared with measurements. Only its levels passed. The figures are HSE06's, mostly for Si, Ge and GaN, and no gate oxide or silicon nitride was checked.", "levels": "Passed in HSE06 and DD-r²SCAN, and missed in the other two. 55 of 57 were found, and missed by 0.13 eV on average (10% of the gap), and by up to 0.67. DD-r²SCAN's missed by 0.13, HISS's by 0.18 and r²SCAN's by 0.28. Differences within a host missed by 0.14 eV, which is 90% of their mean size, though those over 0.2 eV had the right sign in 93% of pairs. The only three in oxides (Ga₂O₃ and ZnO) were all about 0.4 eV too shallow (34 to 71% of their depth). HSE06's gaps of GaN and AlN are 8% too narrow, and the other hybrids' 5 to 16% too wide. Oxides' gaps may be further off.", "relaxation_energies": "Missed. 20 were too large by 0.17 eV on average (53% of the measured mean), as an offset and not a factor, and the other hybrids' were larger still. In GaN about 0.07 eV of that comes from how the measured ones are defined. Changes within a host were good to 28%, and those over 0.1 eV had the right sign in 96% of pairs. Ten phonon energies were 37% too low, largely as they leave out the ions beyond the cell.", "light": "Missed. All 16 energies were too low, by 0.45 eV on average (17%; DD-r²SCAN's missed by 12% and HISS's by 11%) and by up to 1.3 in ZnO, though changes over 0.2 eV within a host all had the right sign. Ten widths in GaN were within 11% on average, but their order was unreliable.", "cross_sections": "Missed badly. 30 of 44 got a value. The 16 that release under three times their relaxation energy were off by a median factor of 10, and by up to 10⁵. The other 14 were off by a median factor of about 6,000, and by up to 10¹⁰ or more, nearly all too low, as were all 7 at attractive centres.", "barriers": "Missed. The cross-sections' own had a value for only 11, which missed by 0.02 eV on average, or as much as their size. Of the 16 classical barriers on the curves, 8 were under 0.1 eV, and the rest were 0.12 to 2.3 eV. So a high barrier or a small cross-section here doesn't show that the real capture is slow."}, "known_error": "A random sample, of 69 levels of 25 defects, was repeated in HSE06 in a cell about twice as large, at one k-point. In gaps over 2 eV the levels moved by 0.3% of the gap on average, the relaxation energies by 1.5% of their mean and the barriers by 5% of theirs. In narrower gaps those were 1.3%, 7% and 27%, the last mostly in a few cases. Cross-sections typically moved under twofold, but at worst by over 10⁵ (in Ge). By the later, fuller set of those repeats, about one in nine distances between the minima, and one in seven Huang–Rhys factors, moved by 10% or more. Searching 26 crossings in all coordinates changed their barriers by about 20% of their mean, and lowered 5 by over 0.1 eV. In a small cell, VASP's HSE06 repeated 172 sums of the two relaxation energies to 0.3% of their mean in the wider gaps, and to 0.5% in the narrower. In one more it ended in another electronic state, and was 55% higher. A barrier that rests on an extended curve is rough. Searching 61 defects again, with three times the random moves, found a lower state at 7 of their 183 stable charges (4%).", "definitions": "Q is the mass-weighted distance along the straight line from the higher charge's minimum (x = 0) to the lower's (x = 1). A charge's relaxation energy is its energy at the other's structure above its own minimum. Its phonon energy is from the cell's curvature along Q about that minimum, and its Huang–Rhys factor counts the phonons in its relaxation. A barrier on the curves is the least classical energy at which the two states meet, with the carrier at its band's edge. Tunnelling or a crossing off the line can make a real activation energy far lower, and a repulsive centre's field adds to it. Marcus's is (released − λ)²/4λ, for the mean relaxation energy λ, where the two are within twofold. A capture is inverted if it releases more than the final charge's relaxation energy. Light's energies are vertical ones, between the level and that band's edge. They're given where they lie in the gap and both charges keep the carrier on the defect, and don't show that it glows. A width is at half height, for a Gaussian. It takes one vibration along the line for all those in the cell, and so is narrower than they would give wherever soft and stiff ones both take part. A cross-section is for direct capture by many phonons alone, into one final structure, and is the coefficient over √(3kT/m), with the density-of-states mass. It leaves out capture through excited or hydrogen-like states, other vibrations, Auger capture and light, so a real one can be far larger. The carrier is taken to be in its band, though many oxides trap holes by themselves. A host's atom between the sites, with an empty site beside it, has sometimes just swung aside by about 1 Å, with its bonds whole. A small v is a vacancy.", "notes_with_values_in_HSE06_unless_they_name_another_method": ["In this host HSE06 traps a hole with no defect, about 0.51 eV from its band's edge. So a defect binds one only by as much as its level is deeper than that.", "Some of these results are doubtful; see the notes after them."], "band_gap_eV": {"HSE06": 3.68, "DD-r²SCAN": 3.97, "HISS": 4.47, "r²SCAN": 2.52}, "level_above_valence_band_eV": {"HSE06": 2.86, "DD-r²SCAN": 3.05, "HISS": 3.49, "r²SCAN": 2.05}, "distance_between_the_minima_u½Å": {"HSE06": 4.22, "DD-r²SCAN": 4.35, "HISS": 4.37, "r²SCAN": 4.34}, "longest_move_of_an_atom_Å": {"HSE06": 0.63, "DD-r²SCAN": 0.66, "HISS": 0.67, "r²SCAN": 0.64}, "part_of_each_relaxation_energy_from_ions_beyond_the_cell_eV": 0.24, "states": [{"charge": 2, "net_spin_μB": 1, "structure_in_HSE06": "One N lies 0.53 Å from a 3-fold site of O, with 1 O at 1.36 Å and 3 Ti at 1.97 to 2.68 Å. Of the host's other atoms, these have drawn apart: Ti–O from 1.93 to 2.78 Å.", "relaxation_energy_eV": {"HSE06": 1.36, "DD-r²SCAN": 1.39, "HISS": 1.5, "r²SCAN": 1.2}, "phonon_energy_meV": {"HSE06": 22, "DD-r²SCAN": 22, "HISS": 23, "r²SCAN": 20}, "Huang_Rhys_factor": {"HSE06": 53.0, "DD-r²SCAN": 56.0, "HISS": 58.0, "r²SCAN": 51.0}}, {"charge": 1, "net_spin_μB": 0, "structure_in_HSE06": "One N lies between the sites, with 1 O at 1.44 Å and 2 Ti at 1.85 Å. A 3-fold site of O is empty, 1.07 Å from the N.", "relaxation_energy_eV": {"HSE06": 1.29, "DD-r²SCAN": 1.29, "HISS": 1.46, "r²SCAN": 1.04}, "phonon_energy_meV": {"HSE06": 36, "DD-r²SCAN": 36, "HISS": 37, "r²SCAN": 35}, "Huang_Rhys_factor": {"HSE06": 31.0, "DD-r²SCAN": 32.0, "HISS": 36.0, "r²SCAN": 25.0}}], "electron_capture": {"reaction": "N_O(+2) + e⁻ → N_O(+1)", "centre": "attractive", "energy_released_eV": {"HSE06": 0.81, "DD-r²SCAN": 0.92, "HISS": 0.98, "r²SCAN": 0.47}, "barrier_on_the_curves_eV": {"HSE06": 0.07, "DD-r²SCAN": 0.04, "HISS": 0.06}, "Marcus's_barrier_eV": {"HSE06": 0.05, "DD-r²SCAN": 0.03, "HISS": 0.04, "r²SCAN": 0.09}, "absorbed_light_that_frees_the_carrier_eV": {"HSE06": 2.17, "DD-r²SCAN": 2.32, "HISS": 2.48, "r²SCAN": 1.68}, "doubts_on_the_cross_section": "With the coupling at N_O(+2) instead, HSE06 gives 1e-15 cm². An attractive centre often captures much faster through its hydrogen-like states.", "direct_multiphonon_cross_section_at_300_K_cm²": {"HSE06": 4.7e-17, "DD-r²SCAN": 1.3e-16, "HISS": 6.2e-17, "r²SCAN": 4.3e-18}, "its_range_among_the_hybrids_in_decades": 0.4, "in_HSE06": {"coupling_eV_per_u½Å": 0.0016, "coupling_taken_at": "N_O(+1)", "Sommerfeld_factor_at_300_K": 5.4, "coefficient_at_300_K_cm³_per_s": 5.9e-10, "cross_section_cm²": {"150 K": 4.3e-17, "450 K": 4.6e-17}, "its_activation_energy_near_300_K_eV": 0.0}}, "hole_capture": {"reaction": "N_O(+1) + h⁺ → N_O(+2)", "centre": "repulsive", "energy_released_eV": {"HSE06": 2.86, "DD-r²SCAN": 3.05, "HISS": 3.49, "r²SCAN": 2.05}, "Marcus's_barrier_eV": {"HSE06": 0.45, "DD-r²SCAN": 0.54, "HISS": 0.68, "r²SCAN": 0.19}, "emitted_light_eV": {"HSE06": 1.51, "DD-r²SCAN": 1.66, "HISS": 1.99, "r²SCAN": 0.85}, "its_width_at_0_K_eV": {"HSE06": 0.52, "DD-r²SCAN": 0.53, "HISS": 0.54, "r²SCAN": 0.49}, "direct_multiphonon_cross_section_at_300_K_cm²": {"HSE06": 2.7e-22, "DD-r²SCAN": 4.2e-23, "HISS": "under 1e-24", "r²SCAN": 3.6e-19}, "in_HSE06": {"coupling_eV_per_u½Å": 0.019, "coupling_taken_at": "N_O(+1)", "Sommerfeld_factor_at_300_K": 0.14, "coefficient_at_300_K_cm³_per_s": 2.6e-15, "cross_section_cm²": {"150 K": 3.9e-23, "450 K": 1.6e-21}, "its_activation_energy_near_300_K_eV": 0.1}}, "agreement_between_methods": {"the_level_lies": {"in the gap's upper half": "HSE06, DD-r²SCAN, HISS and r²SCAN"}, "the_lower_barrier_on_the_curves_is": {"the electron's": "HSE06, DD-r²SCAN, HISS and r²SCAN"}, "the_electron's_capture_is": {"not inverted": "HSE06, DD-r²SCAN, HISS and r²SCAN"}, "the_hole's_capture_is": {"inverted": "HSE06, DD-r²SCAN, HISS and r²SCAN"}, "range_of_λ_among_the_hybrids_as_percent_of_its_mean": 12}, "atoms_in_HSE06": {"orbital_that_takes_the_carrier": "By Löwdin's projections at x = 0.5 and one k-point, which can make like atoms differ, it has 48% on N1 (mostly p), 25% on O1 (mostly p), 8% on Ti2 (mostly d) and 6% on Ti1 (mostly d), and 1% on the half of the atoms that is furthest from the defect.", "bonds_and_near_distances_that_change_most_Å_from_+2_to_+1": ["Ti4–O1 2.782 → 2.002", "Ti3–N1 2.684 → 3.246", "O1–Ti1 2.082 → 2.353", "Ti2–N1 2.084 → 1.848", "Ti2–O1 1.959 → 2.126", "O2–Ti4 1.750 → 1.908"], "columns": "atom | place at x = 0, in Å from the defect's middle | move to x = 1, in Å | moments at x = 0 and 1, in μB | Bader charges likewise", "nearest_atoms": ["N1 | 0.00 0.00 0.00 | 0.00 0.39 0.39 | 0.63 0.00 | -0.45 -0.72", "O1 | 0.01 0.95 0.97 | 0.00 0.45 0.45 | 0.27 0.00 | -0.75 -0.86", "Ti1 | -0.01 1.72 -0.97 | 0.00 -0.01 0.05 | 0.00 0.00 | 2.36 2.32", "Ti2 | 0.01 -0.75 1.95 | -0.01 0.08 -0.05 | 0.02 0.00 | 2.38 2.34", "Ti3 | 0.00 -2.59 -0.71 | 0.00 -0.05 -0.06 | 0.01 0.00 | 2.41 2.39", "Ti4 | 0.01 3.62 1.76 | 0.00 -0.24 -0.03 | 0.00 0.00 | 2.40 2.44", "O2 | 0.01 5.32 1.37 | 0.00 -0.08 -0.06 | 0.00 0.00 | -1.17 -1.21"]}, "curves_in_HSE06": {"columns": "x | Q in u½Å | the cell's energy in eV above its own minimum, of N_O(+2) | of N_O(+1). Brackets mark a point that the curve leaves out, as one charge's electrons are changing their state there or before it, and a dash one that wasn't obtained.", "points": ["-1.36 | -5.74 | 2.667 | –", "-1.05 | -4.45 | 1.445 | (2.953)", "-0.73 | -3.07 | 0.630 | (2.179)", "-0.37 | -1.57 | 0.154 | 1.584", "0.00 | 0.00 | 0.000 | 1.047", "0.17 | 0.70 | 0.028 | 0.817", "0.33 | 1.41 | 0.111 | 0.596", "0.50 | 2.11 | 0.249 | 0.388", "0.67 | 2.82 | 0.448 | 0.203", "0.83 | 3.52 | 0.724 | 0.061", "1.00 | 4.22 | 1.113 | 0.000", "1.27 | 5.35 | 2.143 | 0.264", "1.38 | 5.85 | 2.866 | 0.644", "1.53 | 6.44 | 4.071 | 1.459", "1.65 | 6.98 | (5.562) | 2.664"]}, "host_crystal": {"primitive_cell_Å": ["-3.7775 0.0000 0.0000", "0.0000 -3.7775 0.0000", "1.8888 1.8888 4.7904"], "supercell_matrix": [[2, -1, 2], [1, -2, -2], [4, 1, 1]], "nearest_image_Å": 12.8, "means_over_directions_in_r²SCAN": {"optical_permittivity": 6.02, "static_permittivity": 47.8, "mean_longitudinal_optical_phonon_meV": 100}, "masses_of_one_band_and_valley_in_HSE06": {"electron": {"density_of_states": 0.86, "harmonic_mean": 0.61}, "hole": {"density_of_states": 1.5, "harmonic_mean": 1.4}}}, "notes_on_the_results": {"notes_with_values_in_HSE06_unless_they_name_another_method": ["N_O(+2) is never the lowest charge (a negative U), by at least 0.17 eV: +5 and -1 are equal at 2.15 eV from the valence band's edge.", "This N_O(+1) lies 0.15 eV above the lowest that was found at that charge, and so is metastable. The level between the two charges' lowest states is at 2.71 eV from the valence band's edge.", "In N_O(+1), N has left its site.", "N_O(+1) is never the lowest charge (a negative U), by at least 0.73 eV: +5 and -1 are equal at 2.15 eV from the valence band's edge.", "At the other charge's structure N_O(+1) has a lower electronic state than the one whose values are given: by 0.14 eV in HSE06 (net spin 0 μB), 0.20 eV in DD-r²SCAN (net spin 0 μB), 0.14 eV in HISS (net spin 0 μB) and 0.17 eV in r²SCAN (net spin 0 μB).", "In HSE06, DD-r²SCAN, HISS and r²SCAN an atom moves by over 0.6 Å, so one straight vibration describes the change only roughly."]}, "run_times": ["HSE06 relaxation and search for lower electronic states in our DFT code, 4 runs (162 atoms): 29 to 35 s each on one H100.", "HSE06 in our DFT code: both charges' relaxations, the points of both curves, and the searches for lower electronic states (162 atoms): 250 s on one H100.", "HSE06 relaxation of the perfect supercell, and band edges in the primitive cell, in our DFT code (162 atoms): 15 s on one H100.", "HSE06 electron–phonon couplings with the band edges in our DFT code (162 atoms): 179 s on one H100.", "DD-r²SCAN in our DFT code: both charges' relaxations, the points of both curves, and the searches for lower electronic states (162 atoms): 278 s on one H100.", "DD-r²SCAN relaxation of the perfect supercell, and band edges in the primitive cell, in our DFT code (162 atoms): 18 s on one H100.", "HISS in our DFT code: both charges' relaxations, the points of both curves, and the searches for lower electronic states (162 atoms): 285 s on one H100.", "HISS relaxation of the perfect supercell, and band edges in the primitive cell, in our DFT code (162 atoms): 43 s on one H100.", "r²SCAN in our DFT code: both charges' relaxations, the points of both curves, and the searches for lower electronic states (162 atoms): 1,174 s on 32 vCPUs (AMD EPYC 9755).", "r²SCAN relaxation of the perfect supercell, and band edges in the primitive cell, in our DFT code (162 atoms): 27 s on 32 vCPUs (AMD EPYC 9755)."]}